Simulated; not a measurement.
{"formula": "Y2RuPt3Ge4", "space_group": "P-4m2", "property": "orbital make-up of the electronic states", "method": {"name": "r²SCAN, with Löwdin's projections of the states", "program": "our DFT code", "known_error": "In our tests on 61 crystals, our DFT code and VASP agreed within 0.05 eV on a centre and 1 point on a share nine times in ten, but another choice of orbitals often changes a share by 10 to 60% of itself, and typically moves a centre by 0.1 eV, or by 0.3 for an early metal's d and 0.7 for a metal's p."}, "notes": ["Our DFT code projects the states on free atoms' orbitals, made orthogonal by Löwdin's method, and our own script averages over energy, so counts and shares are approximate.", "A shell's centre is the mean energy of the middle 80% of its filled states, over all its element's atoms, and its marks are the means around their 10% and 90% points. Its count includes its share of the bonds, so a formally empty shell has one too.", "Energies are from the Fermi level, and states are counted down to −12 eV, or −17 for Y 4d, Ge 4s and Ge 4p. A shell may have gaps between its marks, so its centre is a mean and needn't be a level. Weight in a distant band can pull a mark far out, and the centre too.", "Densities of states are of both spins, and are converged to about 5%, except beside narrow peaks and in dips. Those at the Fermi level are averaged over about 0.1 eV, so beside a steep edge they take in its tail.", "The rest of the states lies in shells that aren't named, such as most elements' outer s, or in no orbital, as between the atoms. Most metals' empty p shells aren't projected on, so their neighbours' counts and shares take in part of that weight.", "The d shell of Y is wide enough to take in part of the neighbours' states, so its weight in the filled states and at the Fermi level can be too high.", "These states are calculated without spin–orbit coupling, which would split Pt 5d."], "structure": {"cell": {"a": 4.177, "c": 10.378}, "sites": [["Y", "2g", 0, 0.5, 0.2487], ["Ru", "1a", 0, 0, 0], ["Pt", "1b", 0.5, 0.5, 0], ["Pt", "2g", 0, 0.5, 0.6356], ["Ge", "1c", 0.5, 0.5, 0.5], ["Ge", "1d", 0, 0, 0.5], ["Ge", "2g", 0, 0.5, 0.8704]], "relaxed_in": "r²SCAN", "starting_structure": "a calculated one from the Alexandria database"}, "values": {"filled_shells": {"Y 4d": {"electrons_per_atom": 2.0, "centre_eV": -2.87, "lower_mark_eV": -8.2, "upper_mark_eV": -0.4}, "Ru 4d": {"electrons_per_atom": 7.5, "centre_eV": -2.4, "lower_mark_eV": -5.1, "upper_mark_eV": -0.9}, "Pt 5d": {"electrons_per_atom": 8.9, "centre_eV": -4.33, "lower_mark_eV": -6.2, "upper_mark_eV": -2.2}, "Ge 4s": {"electrons_per_atom": 1.4, "centre_eV": -9.53, "lower_mark_eV": -11.6, "upper_mark_eV": -3.1}, "Ge 4p": {"electrons_per_atom": 2.9, "centre_eV": -4.18, "lower_mark_eV": -7.2, "upper_mark_eV": -1.0}}, "states_at_the_fermi_level_per_eV_per_atom": 0.34, "mean_states_per_eV_per_atom_in_ranges_from_the_fermi_level": {"−1.5 to 0 eV": 0.49, "−0.3 to 0 eV": 0.32, "0 to 0.3 eV": 0.38, "0 to 1.5 eV": 0.44}, "shares_at_the_fermi_level_percent": {"Y 4d": 31, "Ge 4p": 26, "Pt 5d": 15, "Ru 4d": 14, "Ge 4s": 7, "the rest": 7}, "states_at_the_fermi_level_per_eV_per_atom_of_its_element": {"Y 4d": 0.53, "Ru 4d": 0.46, "Pt 5d": 0.17, "Ge 4s": 0.062, "Ge 4p": 0.22}}, "ground_state": {"method": "r²SCAN", "program": "our DFT code", "energy_above_hull_meV_per_atom": 0, "magnetic_order": "none"}, "notes_on_the_results": {"notes": ["Within 1.5 eV of the Fermi level the density of states, per eV and atom and averaged over about 0.1 eV, is highest (0.80) at the lower end of that range. Within 1.5 eV of the Fermi level it is lowest (0.30) at −0.30 eV."]}, "run_times": {"this_property": ["Our DFT code, r²SCAN single point with density of states (10 atoms, 324 k-points, 1,792-point k-mesh for the density of states): 42 s on 16 vCPUs (AMD EPYC)."]}}